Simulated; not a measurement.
{"formula": "La6WO12", "space_group": "R-3", "property": "point defect", "of": {"defect": "W vacancy"}, "method": {"name": "HSE06 supercell at one k-point, with the atoms held where r²SCAN left them after a search in PBEsol, and corrected for its size", "program": "VASP 6.6.1, with our DFT code for the band gap and the permittivities, and pydefect 0.10.1 for the correction", "known_error": "This sort of defect wasn't checked systematically, but donors' levels deeper than 0.1 eV were 0.3 eV from measured ones on average, and anion vacancies' 0.5 eV."}, "notes": ["Charges from +4 to −6 were calculated, in a supercell of 57 atoms whose images lie 9.9 Å apart. There, at one mean-value k-point, away from Γ, VASP relaxed 84 defect structures with PBEsol, and then, with r²SCAN, the best at each charge that the defect held. A relaxation stops, often at its first step in the second functional, once it is predicted to gain under 4 meV more in the first or 8 meV in the second, and that gain is counted. One that runs out of steps may have up to 50 meV left. The size correction (after Kumagai and Oba) uses a static permittivity of 20 to 29 by axis.", "Each charge's spin was chosen at a k-point that splits degenerate levels, and in PBEsol unless another came close there, so a higher one may be the true one. Only the nearest neighbours are listed, so longer bonds may be left out.", "In such a compound of W, HSE06's gap may be too wide as well as too narrow, and the levels' depths err with it.", "The remaining notes are on the crystal's structure and ground state.", "In a wide-gap oxide of Ti, V, Nb, Ta, Mo or W, the gap in r²SCAN is typically 0 to 15% below the measured edge of absorption, by our tests."], "caution": "Some of these results are doubtful; see the notes after them.", "values": {"host_band_gap_eV": 4.57, "stable_charges": null, "transition_levels": [{"charges": "+3/+2", "above_valence_band_eV": 0.76, "below_conduction_band_eV": 3.81}, {"charges": "+2/0", "above_valence_band_eV": 1.62, "below_conduction_band_eV": 2.94}, {"charges": "0/-2", "above_valence_band_eV": 1.7, "below_conduction_band_eV": 2.87}, {"charges": "-2/-3", "above_valence_band_eV": null, "below_conduction_band_eV": null}, {"charges": "-3/-6", "above_valence_band_eV": null, "below_conduction_band_eV": null}]}, "structure": {"cell": {"a": 10.305, "c": 9.935}, "sites": [["La", "18f", 0.0477, 0.7916, 0.6487], ["W", "3a", 0, 0, 0], ["O", "18f", 0.0372, 0.8095, 0.4045], ["O", "18f", 0.04, 0.8649, 0.8937]], "relaxed_in": "r²SCAN", "starting_structure": "a calculated one from the Alexandria database"}, "ground_state": {"method": "r²SCAN", "program": "our DFT code", "energy_above_hull_meV_per_atom": 0, "magnetic_order": "none"}, "notes_on_the_results": {"notes": ["VASP then ran HSE06 on twelve of the defect's structures and on the perfect cell, with the atoms held. Those are the states that were stable in r²SCAN or might become so, and the hybrid hasn't tested any other charge. The valence-band top is the perfect cell's highest level, moved by r²SCAN's step from its k-point to the true top, and the gap of 4.6 eV is HSE06's by our DFT code. These values leave out spin–orbit coupling, which narrows the ground state's gap by 0.10 eV.", "The study in r²SCAN has these doubts. The closed shell at a charge of −4 came out unstable beside a stable open one, from whose structure it wasn't started. So a lower form or spin of it may have been missed, and its energy and levels aren't settled. That charge may be the lowest in mid-gap, so the energy there isn't settled. With the Fermi level at the conduction-band bottom, La on W's site and a distant vacancy of La together cost 2.7 eV less, so there this vacancy may turn into such a pair. The hybrid ran only on its structures, so a level beside a charge of −4 isn't settled here either.", "A hybrid can put a charge's structures and spins in another order than r²SCAN does, and tends to favour bonds between anions. So any other one that r²SCAN had relaxed was to be repeated too, if by r²SCAN's differences of energy it would come within 0.2 eV of being stable in HSE06, or within 0.8 eV where it has more such bonds than r²SCAN's choice. That added three runs, at a charge of +3 and 0, but none of them changes the stable states.", "The level (+3/+2) lies 0.76 eV above the valence-band top and 3.81 eV below the conduction-band bottom. (+2/0) lies 1.62 eV above the valence-band top and 2.94 eV below the conduction-band bottom. It takes more than one electron at once (negative U), and there the charge +1 lies 0.34 eV higher. (0/−2) lies 1.70 eV above the valence-band top and 2.87 eV below the conduction-band bottom. It takes more than one electron at once, but there the charge −1 lies 0.06 eV higher, so near that a negative U isn't shown.", "At a charge of −6, its 6 nearest O (at first 1.95 Å away) move about 0.65 Å outwards. At a charge of −3, with one unpaired electron and 93% of the atoms' spin on two O, one O atom nearby moves 1.8 Å, and then has 1 O at 1.36 Å. At a charge of −2, one O atom nearby moves 1.6 Å, and then has 2 O at 1.46 to 1.50 Å. At a charge of 0, with two unpaired electrons and 94% of the atoms' spin on four O, one O atom nearby moves 1.1 Å, and then has 1 O at 1.35 Å, while 3 other O atoms move 0.7 to 1.0 Å, and 4 atoms have between them formed 2 O–O bonds of 1.35 Å. At a charge of +2, one O atom nearby moves 1.8 Å, and then has 2 O at 1.48 Å, while one other O atom moves 1.8 Å, and 6 atoms have between them formed 4 O–O bonds of 1.48 Å.", "At a charge of −1, HSE06 leaves a force of 2.0 eV/Å, net of any in the perfect cell, on an atom of a localised state that misses being stable by 0.06 eV, so that state might gain up to some tenths of an eV by relaxing.", "At a charge of −4 or above, the vacancy's holes can bond the anions around it in many ways. So further starting structures brought those anions together, or moved one towards the empty site. The most promising new structures, if any, were also relaxed in r²SCAN, and count where it finds them clearly lower. A still lower one isn't ruled out. At a charge of −6 the correction for the cell's size is 4.5 eV. It takes the charge as a point, and hasn't been tested here at so high a charge, so what rests on that state is less sure than usual.", "Separate calculations, on this crystal or similar ones, suggest that, at a charge of −3, −4, −5 or −6, the vacancy may have a lower structure than this search found, in which an atom of another element has left its own site for the empty one. So the values that this is estimated to change most aren't given, and others may be off by some tenths of an eV. The other values and notes are for the structures that were found, which may persist behind a barrier that wasn't calculated."]}, "run_times": {"this_property": ["Our DFT code, r²SCAN single point (19 atoms, 54 k-points): 10 s on 4 vCPUs (AMD EPYC).", "Our DFT code, HSE06 single point with band energies (19 atoms, 3×3×3 k-mesh, bands at 3 k-points): 98 s on 16 vCPUs (AMD EPYC).", "Our DFT code, r²SCAN single point with band energies (19 atoms, 81 k-points, bands at 4 k-points): 17 s on 4 vCPUs (AMD EPYC).", "Our DFT code, r²SCAN DFPT Γ-point phonons, permittivity and Born charges with their ground state (19 atoms, 54 k-points, further k-points of its own for the field's response): 55 s on 16 vCPUs (AMD EPYC).", "pydefect, finite-size charge corrections, 111 runs: 2 to 7 s each on 4 vCPUs, summing to 4.8 min.", "Its runs, timed or not, include those on the perfect crystal, and the semilocal search for the defect's structures."]}}